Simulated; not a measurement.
{"formula": "ScCrTeO6", "space_group": "P-31c", "property": "electric field gradients and quadrupole couplings", "method": {"name": "r²SCAN+U (U = 1 eV on Cr)", "program": "dft", "known_error": "In our tests on 74 crystals, none a known magnet or with a U, 83 quadrupole couplings lay typically 10% from the measured ones, but small ones can be far off, and in four salts with nearly degenerate d orbitals Fe's Mössbauer splittings were mostly 1.6 to 3 times too large."}, "notes": ["The gradients are for atoms at rest. Vzz is the tensor's principal value of largest size. A coupling is the size of eQVzz/h, for the isotope's tabulated quadrupole moment Q (Stone, IAEA, INDC(NDS)-0833, 2021).", "Spin–orbit coupling is left out, which can move the gradients at and beside Te. In our tests it moved some heavy elements' by next to nothing, and Bi's in Bi₂Se₃ by over half.", "The gradients are those of the magnetic state, whose order, uneven filling of the orbitals or slight distortion can give a site a gradient or an asymmetry that the structure's symmetry forbids. Where it makes a site's atoms differ, the largest is given. An NQR line leaves out the hyperfine field of that order, which would split it.", "The remaining notes are on the crystal's structure and ground state.", "In our tests on oxides, the gap in r²SCAN with a U missed measured ones by 0.5 eV on average, and was about as often too wide as too narrow.", "r²SCAN+U can choose the wrong magnetic order, or give one to a crystal that really has none."], "caution": "Some of these results are doubtful; see the notes after them.", "structure": {"cell": {"a": 5.056, "c": 9.101}, "sites": [["Sc", "2b", 0, 0, 0], ["Cr", "2c", "1/3", "2/3", 0.25], ["Te", "2d", "2/3", "1/3", 0.25], ["O", "12i", 0.0085, 0.3537, 0.6341]], "relaxed_in": "r²SCAN+U (U = 1 eV on Cr)", "starting_structure": "a calculated one from the Open Quantum Materials Database"}, "values": {"sites": {"Sc": {"Vzz_1e21_V_per_m2": -0.48, "asymmetry": 0.01, "Vzz_axis": "along c", "isotope": "45Sc", "quadrupole_coupling_size_MHz": 2.57, "highest_NQR_line_MHz": 0.55}, "Cr": {"Vzz_1e21_V_per_m2": 0.78, "asymmetry": 0.01, "isotope": "53Cr", "quadrupole_coupling_size_MHz": 2.84, "highest_NQR_line_MHz": 1.42}, "Te": {"Vzz_1e21_V_per_m2": 3.1, "asymmetry": 0.03}, "O": {"Vzz_1e21_V_per_m2": 9.95, "asymmetry": 0.89, "isotope": "17O", "quadrupole_coupling_size_MHz": 6.16, "highest_NQR_line_MHz": 1.66}}}, "ground_state": {"method": "r²SCAN+U", "program": "dft", "energy_above_hull_meV_per_atom": 21, "magnetic_order": "antiferromagnetic"}, "notes_on_the_results": {"notes": ["Where the asymmetry is near 1, Vzz's sign and axis say little."]}, "run_times": {"this_property": ["r²SCAN+U single point with electric field gradients (36 atoms, 128 k-points, spin-polarised): 38 s on 16 vCPUs (AMD EPYC)."]}}